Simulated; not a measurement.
{"formula": "Si2C2H3Cl5", "space_group": "P-1", "property": "band gap", "method": {"name": "HSE06, without phonons or spin–orbit coupling, but for the values that name the coupling", "program": "dft", "known_error": "In our tests on crystals of molecules or rare-gas atoms, HSE06's gap was 2 to 4.6 eV narrower than our G₀W₀'s and 3.8 narrower than one measured band gap, though 0.3 above one edge of absorption."}, "notes": ["Coordinates of k are in the reciprocal axes of the conventional cell."], "values": {"band_gap_eV": 6.45, "gap_type": "indirect", "valence_top_at": "zone-boundary point k = (0, 0, 0.5)", "conduction_bottom_at": "Γ", "least_direct_gap_eV": 6.53, "least_direct_gap_at": "Γ", "band_gap_with_spin_orbit_eV": 6.45}, "structure": {"cell": {"a": 6.124, "b": 8.277, "c": 8.92, "alpha": 90.12, "beta": 82.17, "gamma": 79.84}, "sites": [["Si", "2i", 0.0038, 0.4536, 0.1833], ["Si", "2i", 0.1899, 0.163, 0.7389], ["C", "2i", 0.0195, 0.2983, 0.0288], ["C", "2i", 0.1408, 0.3416, 0.8731], ["H", "2i", 0.1029, 0.1807, 0.0677], ["H", "2i", 0.152, 0.7171, 0.9812], ["H", "2i", 0.3108, 0.3611, 0.8859], ["Cl", "2i", 0.1036, 0.9054, 0.2947], ["Cl", "2i", 0.1532, 0.6271, 0.6228], ["Cl", "2i", 0.3282, 0.4695, 0.2107], ["Cl", "2i", 0.363, 0.2079, 0.5379], ["Cl", "2i", 0.3746, 0.9686, 0.833]], "relaxed_in": "r²SCAN+rVV10", "starting_structure": "a measured one from the Crystallography Open Database"}, "ground_state": {"method": "r²SCAN+rVV10", "program": "dft", "energy_above_hull_meV_per_atom": 32, "band_gap_eV": 5.63, "magnetic_order": "none"}, "notes_on_the_results": {"notes": ["Spin–orbit coupling doesn't change the gap in r²SCAN on this structure, and so is taken not to change HSE06's."]}, "run_times": {"this_property": ["HSE06 single point with band energies (24 atoms, 12 k-points, bands at 7 k-points): 10 s on 16 vCPUs (AMD EPYC).", "r²SCAN single point (24 atoms, 24 k-points): 7 s on 4 vCPUs (AMD EPYC).", "r²SCAN single point (24 atoms, 90 k-points): 13 s on 16 vCPUs (Intel Xeon).", "r²SCAN single point with band energies, 2 runs (24 atoms, 24 k-points): 9 s (bands at 14 k-points) and 15 s (bands at 117 k-points) on 16 vCPUs (Intel Xeon).", "r²SCAN+SOC single point with band energies (24 atoms, 24 k-points, with a search for the band edges over many further k-points): 28 s on 16 vCPUs (Intel Xeon).", "Together these used 20 vCPU-minutes.", "Of these, the runs added for a study of the band edges with spin–orbit coupling (methods run: r²SCAN, r²SCAN+SOC) used 18 vCPU-minutes.", "A calculation may also rest on runs that weren't added for it."]}}